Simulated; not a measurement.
{"formula": "Mn2CrO6", "space_group": "P-31m", "property": "magnetic ground state among collinear orders", "method": {"name": "r²SCAN+U (U = 1.7 eV on Mn and 1 eV on Cr)", "program": "dft", "known_error": "On oxides and halides with a U in our tests, it told rightly whether a magnet has a net moment or is an antiferromagnet in 158 of 184, missed measured ordered moments by 0.3 μB on average, and gave an order to 10 of 11 that really have none. Its competing phases and elements may have used any of our builds. Put on one zero, their energies agreed within 0.13 meV per atom in nine of ten, but about one magnetic run in fifty ended in another state."}, "notes": ["The moments are spins alone, and a site's is that within a sphere whose radius is about 0.4 of its atom's shortest bond.", "The polarisation is averaged over about 0.1 eV."], "caution": "Some of these results are doubtful; see the notes after them.", "structure": {"cell": {"a": 4.772, "c": 4.212}, "sites": [["Mn", "2c", "1/3", "2/3", 0], ["Cr", "1b", 0, 0, 0.5], ["O", "6k", 0.3379, 0, 0.2424]], "relaxed_in": "r²SCAN+U (U = 1.7 eV on Mn and 1 eV on Cr)", "starting_structure": "a calculated one from the Open Quantum Materials Database"}, "values": {"magnetic_order": "ferrimagnetic", "kind_of_order_is_decided_in_this_method": false, "net_moment_μB_per_formula_unit": 2.0, "magnetisation_T": 0.28, "site_moments_μB": {"Mn": [2.61, -2.4], "Cr": 2.08, "O": -0.12}, "spin_polarisation_at_fermi_level_percent": 100, "whole_band_gap_of_the_insulating_spin_eV": 2.47, "list_of_orders": [{"order": "the ground state's order (spins opposed in all of the Mn–Mn pairs at 2.77 Å and half of the Cr–Mn pairs at 3.47 Å)", "energy_meV_per_magnetic_atom": -7.9}, {"order": "Cr opposed to Mn (spins opposed in none of the Mn–Mn pairs at 2.77 Å and all of the Cr–Mn pairs at 3.47 Å)", "energy_meV_per_magnetic_atom": -1.1}, {"order": "parallel spins", "energy_meV_per_magnetic_atom": 0}]}, "ground_state": {"method": "r²SCAN+U", "program": "dft", "energy_above_hull_meV_per_atom": 63}, "notes_on_the_results": {"notes": ["By their coarse meshes of k-points, the list's energies can be several meV off.", "The magnetic order is undecided, since the lowest states are too close to rank with confidence. One of them has opposed spins and no net moment, and the values are for another. Spins are opposed in all of the Mn–Mn pairs at 2.76 Å and in half of the Cr–Mn pairs at 3.47 Å.", "This is the lowest state found from 17 collinear starts. The list's distances and energies, per Mn or Cr atom, are from rougher runs with fewer k-points, on the structure relaxed from parallel spins. With the two compared states relaxed and with the full k-points, this state lies 12.0 meV per Mn or Cr atom below parallel spins. The list leaves out further states, from +3.5 up.", "The Cr ions lie on a symmetry axis and, by a rough count from the net moment, may have their d level partly filled, and no run started from a Jahn–Teller distortion that alternates from ion to ion. So r²SCAN+U could have missed a gap that needs such a distortion, or an order of the orbitals or charges.", "The electrons with a U may settle in several states, and this is the lowest that a search found in this cell.", "It is a half-metal, with its gap in the minority spin.", "The crystal comes out as a metal with its U, which suits insulators: a U favours moments, and an order of charges or orbitals that would open a gap can be missed."]}}